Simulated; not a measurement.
{"formula": "Rb2PbCoF6", "space_group": "C2/m", "property": "magnetic ground state among collinear orders", "method": {"name": "r²SCAN+U (U = 2.3 eV on Co)", "program": "dft", "known_error": "On oxides and halides with a U in our tests, it told rightly whether a magnet has a net moment or is an antiferromagnet in 158 of 184, missed measured ordered moments by 0.3 μB on average, and gave an order to 10 of 11 that really have none. Its competing phases and elements may have used any of our builds. Put on one zero, their energies agreed within 0.13 meV per atom in nine of ten, but about one magnetic run in fifty ended in another state."}, "notes": ["The moments are spins alone, and a site's is that within a sphere whose radius is about 0.4 of its atom's shortest bond.", "The values with spin–orbit coupling rest on a further run, with no atom moved and the spins started along c. All the others leave it out.", "In our tests on five chlorides and bromides, the gap in r²SCAN with a U was up to 1.5 eV too narrow. We have tested no fluoride, whose gap may be several eV too narrow.", "With spin–orbit coupling a gap in r²SCAN+U is usually too narrow, so it needn't be nearer the real one than the gap without.", "With a U, an order of the d orbitals can distort a crystal far more than it really does."], "caution": "Some of these results are doubtful; see the notes after them.", "structure": {"cell": {"a": 10.807, "b": 6.233, "c": 6.31, "beta": 125.06}, "sites": [["Rb", "4i", 0.2466, 0, 0.7421], ["Pb", "2a", 0, 0, 0], ["Co", "2d", 0, 0.5, 0.5], ["F", "4i", 0.2713, 0, 0.2237], ["F", "8j", 0.0274, 0.2677, 0.3007]], "relaxed_in": "r²SCAN+U (U = 2.3 eV on Co)", "starting_structure": "a calculated one from the Alexandria database"}, "values": {"magnetic_order": "antiferromagnetic", "kind_of_order_is_decided_in_this_method": true, "net_moment_μB_per_formula_unit": 0.0, "site_moments_μB": {"Co": [2.64, -2.64]}, "with_spin_orbit": {"sizes_of_spin_moments_μB": {"Co": 2.64}}, "without_it_on_the_same_k_points": {"sizes_of_spin_moments_μB": {"Co": 2.64}}, "list_of_orders": [{"order": "the ground state's order (spins opposed in none of the Co–Co pairs at 6.24 Å, all at 6.29 Å and all at 6.31 Å)", "energy_meV_per_magnetic_atom": -1.9}, {"order": "spins opposed in 2/3 of the Co–Co pairs at 6.24 Å, half at 6.29 Å and none at 6.31 Å", "energy_meV_per_magnetic_atom": -1.8}, {"order": "spins opposed in 2/3 of the Co–Co pairs at 6.24 Å, none at 6.29 Å and all at 6.31 Å", "energy_meV_per_magnetic_atom": -1.8}, {"order": "spins opposed in 2/3 of the Co–Co pairs at 6.24 Å, half at 6.29 Å and all at 6.31 Å", "energy_meV_per_magnetic_atom": -0.2}, {"order": "parallel spins", "energy_meV_per_magnetic_atom": 0}]}, "ground_state": {"method": "r²SCAN+U", "program": "dft", "energy_above_hull_meV_per_atom": 25}, "notes_on_the_results": {"notes": ["By their coarse meshes of k-points, the list's energies can be several meV off.", "The crystal's relaxation began in space group I4/mmm with 10 atoms in the primitive cell, and didn't keep that symmetry.", "Spins are parallel out to 6.24 Å, and opposed in all of the Co–Co pairs at 6.29 Å and in all at 6.31 Å. The spins form alternating (001) layers, 5.2 Å apart. In the usual tetragonal axes of the undistorted crystal, they are (101) layers. With its spins parallel, the net moment is 3.00 μB per formula unit, which counts the spin outside the spheres too.", "This is the lowest state found from seven collinear starts. The list's distances and energies, per Co, are from rougher runs with fewer k-points, on the structure relaxed from parallel spins. With the full k-points, and relaxed only where that promised a gain, this state lies 1.9 meV per Co below parallel spins. Relaxing this order promised next to no gain, so its structure is the one to which the parallel start relaxed. The list leaves out further states, from −0.2 up.", "The electrons with a U may settle in several states, and this is the lowest that a search found in this cell. The orbitals with a U have less symmetry than the starting structure, and the atoms were free to follow. A run that starts from free atoms' orbitals, with high parallel spins, ends instead in another insulating state. That lies 11 meV per atom above the lowest state that a search of the orbitals finds, with both on a starting guess that a learned potential had relaxed and DFT hadn't."]}}